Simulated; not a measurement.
{"formula": "ScPdPtIn", "space_group": "F-43m", "property": "Bader charges", "method": {"name": "r²SCAN, with Bader's analysis of the density", "program": "our DFT code", "known_error": "In our tests on over 100 crystals, our DFT code's and VASP's mean charges of an element differed by 0.01 e in the median, and by about 0.3 e at most, in perchlorates, where our DFT code's match a calculation with all the electrons."}, "notes": ["A Bader charge is not an oxidation state: in a salt it's usually smaller, and in an alloy it also counts how the atoms share the space.", "Our own script averages the atoms' charges, and gives any maximum of the density on a bond between two like atoms of a non-metal or metalloid to those atoms.", "Electrons between the atoms, as in an electride, count as an atom's unless the density has a maximum there.", "The values leave out spin–orbit coupling."], "structure": {"cell": {"a": 6.535}, "sites": [["Sc", "4a", 0, 0, 0], ["Pd", "4c", 0.25, 0.25, 0.25], ["Pt", "4d", 0.75, 0.75, 0.75], ["In", "4b", 0.5, 0.5, 0.5]], "relaxed_in": "r²SCAN", "starting_structure": "a calculated one from the Open Quantum Materials Database"}, "values": {"mean_charges_e": {"Sc": 1.67, "Pd": -0.78, "Pt": -1.44, "In": 0.55}, "mean_basin_volumes_Å3": {"Sc": 10.2, "Pd": 19.6, "Pt": 23.6, "In": 16.4}}, "ground_state": {"method": "r²SCAN", "program": "our DFT code", "energy_above_hull_meV_per_atom": 0, "magnetic_order": "none"}, "run_times": {"this_property": ["Our DFT code, r²SCAN single point with Bader charges (4 atoms, 15×15×15 k-mesh): 16 s on 4 vCPUs (AMD EPYC)."]}}